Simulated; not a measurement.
{"formula": "SrGe(AsO4)2", "space_group": "C2/m", "property": "spin–orbit splittings at the band edges", "method": {"name": "r²SCAN with spin–orbit coupling", "program": "dft", "known_error": "In our tests on 11 semiconductors with no atom heavier than tellurium, r²SCAN's split-off energies were typically 5% under the measured ones (in Carrier and Wei, arXiv:cond-mat/0403409), while its gaps are usually too narrow, and its spin splittings have had only one test against measurement (Sakano et al., arXiv:1205.3005)."}, "notes": ["The bands, and so the gap, were made self-consistent with spin–orbit coupling, with no atom moved.", "The crystal has an inversion, which with time reversal keeps every level twofold, so no band's spins are split.", "Coordinates of k are in the reciprocal axes of the conventional cell.", "The remaining notes are on the crystal's structure and ground state.", "The gap in r²SCAN is typically 20 to 30% too narrow, by our tests."], "values": {"r²SCAN_gap_without_the_coupling_eV": 3.74, "r²SCAN_gap_with_the_coupling_eV": 3.74, "valence_top_at": "near k = (0.98, 0.01, −0.01)", "conduction_bottom_at": "Γ", "valence_spin_splitting_meV": 0, "valence_spin_splitting_coefficient_α_eV_Å": 0, "conduction_spin_splitting_meV": 0, "conduction_spin_splitting_coefficient_α_eV_Å": 0}, "structure": {"cell": {"a": 7.983, "b": 5.335, "c": 7.415, "beta": 93.96}, "sites": [["Sr", "2a", 0, 0, 0], ["Ge", "2c", 0, 0, 0.5], ["As", "4i", 0.3691, 0, 0.7053], ["O", "4i", 0.2308, 0, 0.5237], ["O", "4i", 0.3062, 0, 0.913], ["O", "8j", 0.006, 0.2411, 0.3112]], "relaxed_in": "r²SCAN", "starting_structure": "a calculated one, made by putting other elements into a structure from the Materials Project or the Crystallography Open Database and relaxing it with the learned potential PET-OMat"}, "ground_state": {"method": "r²SCAN", "program": "dft", "energy_above_hull_meV_per_atom": 28, "magnetic_order": "none"}, "notes_on_the_results": {"notes": ["Without the coupling, neither edge is a threefold level that lies clear of the other bands, so no split-off energy is given."]}, "run_times": {"this_property": ["r²SCAN+SOC single point with band energies (12 atoms, 63 k-points, with a search for the band edges over many further k-points): 16 s on 16 vCPUs (AMD EPYC)."]}}